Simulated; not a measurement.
{"formula": "HgGaAlS4", "space_group": "I-4", "property": "refractive index and optical absorption", "method": {"name": "r²SCAN by independent particles, moved to HSE06's gap, without excitons, local fields, phonons or spin–orbit coupling", "program": "dft", "known_error": "In our tests on 54 crystals with direct gaps over 1.2 eV, it missed the refractive index measured below the gap by 3% on average, while Abbe numbers were about a quarter too high, and absorption near the edge was often only half the measured."}, "notes": ["The onsets share the error of HSE06's gap. In our tests on 150 semiconductors to which it gave 1 to 4 eV, HSE06 missed the measured gap by 0.3 eV on average, and was up to about 1 eV too narrow in ionic ones.", "The remaining notes are on the crystal's structure and ground state.", "The gap in r²SCAN is typically 20 to 30% too narrow, by our tests."], "structure": {"cell": {"a": 5.582, "c": 10.266}, "sites": [["Hg", "2a", 0, 0, 0], ["Ga", "2c", 0, 0.5, 0.25], ["Al", "2b", 0, 0, 0.5], ["S", "8g", 0.2234, 0.2305, 0.3653]], "relaxed_in": "r²SCAN", "starting_structure": "a calculated one, made by putting other elements into a structure from the Materials Project or the Crystallography Open Database and relaxing it with the learned potential PET-OMat"}, "values": {"refractive_index_at_long_wavelengths": 2.35, "electronic_permittivity": 5.53, "refractive_index_at_589_nm": 2.48, "refractive_index_at_589_nm_by_polarisation": {"across c": 2.5, "along c": 2.43}, "birefringence_at_long_wavelengths": 0.06, "birefringence_at_589_nm": 0.07, "abbe_number": 13, "onset_of_direct_absorption_at_1_per_μm_eV": 3.06, "onset_above_band_gap_eV": 0.06, "onset_of_direct_absorption_at_10_per_μm_eV": 3.8, "direct_absorption_at_589_nm_per_μm": 0, "efficiency_of_an_ideal_solar_cell_0.5_μm_thick_by_direct_absorption_percent": 3.9}, "ground_state": {"method": "r²SCAN", "program": "dft", "energy_above_hull_meV_per_atom": 2, "magnetic_order": "none"}, "notes_on_the_results": {"notes": ["Every transition is moved up by 0.62 eV, which makes the least direct gap 3.00 eV, as in HSE06. That is also its band gap.", "The transition across r²SCAN's least direct gap, at Γ, is allowed: its Kane energy 2|p|²/m is 2.03 eV, as a mean over polarisations (0.00 across c and 6.1 along c). Another strong transition lies only 0.06 eV higher, and isn't counted.", "The polarisations' onsets lie close together: their spread, from where one reaches 1 per μm to where all do, is 0.05 eV.", "Up to 10 eV, the mean ε₂, smoothed by 0.1 eV, has peaks of 6.4 at 4.3 eV, 6.4 at 4.9 eV and 8.7 at 7.3 eV.", "Sunlight (AM1.5G) offers 1.9 mA/cm² above the band gap of 3.00 eV, of which a film 500 nm thick on a mirror, with no reflection at its front, absorbs 1.6. With only the radiative loss of a perfect absorber with that gap, a film's efficiency would be 3.9%."]}, "run_times": {"this_property": ["HSE06 single point with band energies (7 atoms, 4×4×4 k-mesh, bands at 1 k-point): 24 s on 16 vCPUs (Intel Xeon).", "r²SCAN single point with independent-particle optics (7 atoms, 5×5×5 k-mesh, 61 bands, k·p interpolation between the k-points): 29 s on 4 vCPUs (Intel Xeon).", "r²SCAN single point with independent-particle optics (7 atoms, 5×5×5 k-mesh, 1 k-point for the optics, 13 empty bands): 13 s on 4 vCPUs (Intel Xeon).", "Together these used 9.2 vCPU-minutes."]}}